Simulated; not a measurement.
{"formula": "Zn3SnS2F6", "space_group": "P-3m1", "property": "point defect", "of": {"defect": "S vacancy"}, "method": {"name": "r²SCAN supercell at one k-point, searched from several starting structures in PBEsol, corrected for its size, and set against HSE06's band edges", "program": "VASP 6.6.1, with our DFT code for the band edges and the permittivity, and pydefect 0.10.1 for the correction", "known_error": "Seven anion vacancies' levels were 0.6 eV from measured ones on average; formation energies were 0.5 eV off for Schottky and Frenkel pairs, nearly all in halides, and a like calculation of neutral oxygen vacancies was 0.8 eV off."}, "notes": ["The remaining notes are on the crystal's structure and ground state.", "The gap of a halide in r²SCAN is typically 25 to 35% too narrow, by our tests."], "caution": "Some of these results are doubtful; see the notes after them.", "values": {"stable_charges": null, "transition_levels": null, "formation_energy_with_fermi_level_at_valence_band_top_eV": null, "formation_energy_with_fermi_level_in_mid_gap_eV": null}, "structure": {"cell": {"a": 6.618, "c": 4.778}, "sites": [["Zn", "3e", 0.5, 0, 0], ["Sn", "1b", 0, 0, 0.5], ["S", "2d", "1/3", "2/3", 0.2345], ["F", "6i", 0.1413, 0.8587, 0.741]], "relaxed_in": "r²SCAN", "starting_structure": "a calculated one from the Alexandria database"}, "ground_state": {"method": "r²SCAN", "program": "our DFT code", "energy_above_hull_meV_per_atom": 75, "magnetic_order": "none"}, "notes_on_the_results": {"notes": ["By its imaginary polar vibration the perfect crystal would distort at 0 K, and these numbers are for the undistorted form.", "Charges from +2 to 0 were calculated, in a supercell of 72 atoms whose images lie 9.6 Å apart. There, at one mean-value k-point, away from Γ, VASP relaxed six defect structures with PBEsol, and then, with r²SCAN, the best at each charge that the defect held. A relaxation stops, often at its first step in the second functional, once it is predicted to gain under 4 meV more in the first or 8 meV in the second, and that gain is counted. One that runs out of steps may have up to 50 meV left. The size correction (after Kumagai and Oba) uses a static permittivity taken as 9 to 97 by axis. In our DFT code's perturbation theory with r²SCAN a polar vibration is imaginary, at 52i cm⁻¹, so the crystal has no static permittivity of its own, and that vibration is taken as real and very soft.", "The band edges are HSE06's, by our DFT code, 4.5 eV apart. Aligned by the mean electrostatic potential, HSE06's valence-band top lies 0.53 eV below r²SCAN's, and its conduction-band bottom 0.27 eV above r²SCAN's, whose gap is 3.73 eV with the supercell's settings. These values leave out spin–orbit coupling, which hardly changes the ground state's gap. Unless it is said below, a deep level stays put while those edges move, so its depth changes by that edge's shift.", "The defect's levels aren't settled, since at a charge of +2 and +1 the whole cell rearranged. Started from the same rearrangement, the perfect supercell gains nothing that matters in PBEsol, so the rearrangement is the defect's own, and reaches too far for this cell.", "The study goes on without counting those runs of the defect, so none of the numbers below is settled. That leaves no calculated state at a charge of +2 and +1, though one there may be stable. It may lie far lower, so any formation energy below may be far too high, and any charge beyond those that were calculated is a guess. Started from the distortion around one of the defect's states, the perfect supercell falls by 0.49 eV in PBEsol, and each state's energy may hold a gain of that kind. The states that are counted give no level in the gap.", "At a charge of 0, its 3 nearest Zn (at first 2.21 Å away) move about 0.25 Å inwards.", "Formation energy, not settled: 1.85 eV with the Fermi level in mid-gap (1.85 eV at the valence-band top and 1.85 eV at the conduction-band bottom), under the conditions of growth that favour the defect most, with a chemical potential, counted from the element at 0 K, of −0.64 eV for S, in equilibrium with solid ZnS from the Materials Project, solid ZnSnF₆ from the Materials Project, solid Sn₃F₈ from the Materials Project and solid ZnF₂ from the Materials Project. Under the conditions that favour it least, it costs 0.64 eV more. These energies put the crystal 75 meV per atom above its competing phases of other formulas, so it is taken as level with them, which narrows the chemical potentials' range or fixes them.", "At a charge of +2 and +1 at least one starting structure didn't settle, or rearranged the whole cell, and is left out. No run was made at a negative charge, since the search stops where PBEsol shows no level of the defect's own for more electrons, so such a state isn't ruled out.", "These further numbers aren't settled. States at a charge of +2 and +1 aren't counted, since the whole cell rearranged. If they are counted, then by r²SCAN's own states, at +2, +1 and 0, (+2/0) lies 1.85 eV below the conduction-band bottom, and the uncounted state at a charge of +1 misses being stable by 0.57 eV. The formation energy in mid-gap is then 1.01 eV, under the conditions of growth that favour the defect most."]}, "run_times": {"this_property": ["Our DFT code, r²SCAN single point, 2 runs (12 atoms): 15 s (60 k-points) and 29 s (243 k-points) on 4 vCPUs (Intel Xeon).", "Our DFT code, HSE06 single point with band energies (12 atoms, 36 k-points, bands at 1 k-point): 28 s on 16 vCPUs (AMD EPYC).", "Our DFT code, r²SCAN single point with band energies (12 atoms, 150 k-points, bands at 4 k-points): 10 s on 4 vCPUs (Intel Xeon).", "Our DFT code, r²SCAN DFPT Γ-point phonons, permittivity and Born charges with their ground state (12 atoms, 60 k-points, further k-points of its own for the field's response): 19 s on 16 vCPUs (AMD EPYC).", "pydefect, finite-size charge corrections, 5 runs: 2 to 3 s each on 4 vCPUs, summing to 11 s.", "Its runs, timed or not, include those on the perfect crystal, and any on an element, but not those behind its hull of competing phases."]}}